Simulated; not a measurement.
{"formula": "CaScHfIr2", "space_group": "I-4m2", "property": "Mössbauer parameters", "of": {"nucleus": "193Ir"}, "method": {"name": "r²SCAN", "program": "dft", "known_error": "These runs use's own PAW data, which differ from the ground state's."}, "notes": ["Spin–orbit coupling is left out, which can move the gradients at and beside Hf and Ir. In our tests it moved some heavy elements' by next to nothing, and Bi's in Bi₂Se₃ by over half."], "structure": {"cell": {"a": 4.374, "c": 11.342}, "sites": [["Ca", "2a", 0, 0, 0], ["Sc", "2c", 0, 0.5, 0.25], ["Hf", "2d", 0, 0.5, 0.75], ["Ir", "4e", 0, 0, 0.3865]], "relaxed_in": "r²SCAN", "starting_structure": "a calculated one from the Alexandria database"}, "values": {"sites": {"Ir": {"isomer_shift_mm_per_s": 2.72, "quadrupole_splitting_mm_per_s": -4.02, "Vzz_1e21_V_per_m2": -26.0, "asymmetry": 0.06, "Vzz_axis": "along c (towards a neighbouring Ir)"}}}, "ground_state": {"method": "r²SCAN", "program": "dft", "energy_above_hull_meV_per_atom": 58, "magnetic_order": "none"}, "notes_on_the_results": {"notes": ["The parameters are for atoms at rest. Velocities are for the γ ray of 73 keV. The splitting has the sign of eQVzz, for the ground level's tabulated quadrupole moment Q of +751 mb (Stone, IAEA, INDC(NDS)-0833, 2021).", "By Löwdin's projections in the DFT code, Ir's d orbitals hold 8.15 electrons, and dxy + dx²−y² − (dxz + dyz)/2 − dz² is +0.11, with z along the axis of Vzz. These counts move charge from anions to cations, so they compare only between sites with like neighbours, and to about 0.03 electron. A positive imbalance makes Vzz more positive, but uneven p orbitals, which aren't counted, often outweigh it.", "The isomer shift is against Ir metal, from the density at the nucleus by a straight line that is fitted to the measured shifts of 7 sites. So few sites make the known error itself unsure, and five of them are complex ions, which we calculated in salts of our own choice."]}, "run_times": {"this_property": ["r²SCAN single point with electric field gradients (5 atoms, 4,000 k-points): 72 s on 4 vCPUs (Intel Xeon).", "r²SCAN single point with electric field gradients on a coarser k-mesh as a check (5 atoms, 1,728 k-points): 62 s on 4 vCPUs (Intel Xeon).", "r²SCAN single point (5 atoms, 864 k-points): 22 s on 4 vCPUs (AMD EPYC).", "Together these used 10 vCPU-minutes."]}}